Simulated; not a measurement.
{"step": "CHNH2* → CHNH* + H*", "face": "C49-TiSi₂(021)", "about": "Part of a network of reactions for the thermal atomic layer deposition of TiSi2 on itself. The slab was cut from the crystal at rev-vdW-DF2's lattice (a = 3.537, b = 13.585, c = 3.572 Å), and is 8.6 Å thick, with its lowest 56% of atoms held and Si outermost. In rev-vdW-DF2 it had the lowest surface energy, by only 0.1%, of 34 endings of 9 low-index faces that aren't polar, each in its smallest cell, at chemical potentials midway between those of the film's equilibria with its two neighbouring solids. In rev-vdW-DF2's tests of this slab with Cl, CO and an adatom, a finer k-mesh than the energies' moved an energy of adsorption by up to 0.010 eV (0.7%), a wider cell (where the site was the same) by 0.01 eV (0.8%), and more held layers by 0.04 eV (3.3%), where the percentages are of those energies' mean size. By rev-vdW-DF2's static energies this ending would take up more Si even at the film's Si-poor limit, so a lone fragment here binds to a face that would probably be partly covered. The solid TiSi2 of a cycle's reactions is the usual form, against which this one's static energy is -0.015 eV an atom in rev-vdW-DF2. The film is taken to be this form of the crystal, though it may grow in another, or be amorphous.", "method": "Plane-wave PAW DFT in our DFT code. rev-vdW-DF2 made the structures and vibrations, from starts that learned potentials proposed, and r²SCAN+rVV10, optB88-vdW and RPBE are single points on those structures. optB88-vdW is close kin to rev-vdW-DF2, so their agreement shows little, and RPBE has no dispersion, so it binds large fragments too weakly. A star marks what is adsorbed. Each fragment is alone in its cell on a clean face, where a film that grows is crowded and rough. Energies are electronic, with no zero-point energy unless they say so. The slab is Ti30Si60, with its lowest 50 atoms held, in a cell of 1.36 nm² by 25 Å, with a dipole correction. Its k-mesh is 2×2 shifted for structures and 3×3 for energies, which are extrapolated from a Gaussian smearing of 0.2 eV. Each energy had a search for lower electronic states. rev-vdW-DF2's also tested for a magnet, and the other methods have spin only where it found one. Wavenumbers are with the slab held still, so by the reduced mass the stretch of a bond to one of its atoms is too low, by up to about half where that atom is much the lighter. Reactants and products are each at their lowest found, and apart, from runs that aren't among those timed here. Atoms count as bonded within 1.22 times the sum of their covalent radii plus 0.1 Å, and hollows of different stacking aren't told apart.", "search": "The learned potential PET-MAD began 18 scans and 40 guesses with the bonds half made, and refined the lowest, which it also tried at 24 other places. Another learned potential climbed from 32 copies of the lowest tops. DFT tried 2 of the lowest paths, and a lower one may exist. Moves between sites and conformers are taken to be faster than the step. One calculator jumped between all these structures, which is the likely cause of any warning on its trajectory's energy.", "known_errors": ["Against 15 barriers of small molecules on Ru, Rh, Ir and NiAl, derived from measurements (three are those of functionals that match molecular beams, one of them RPBE), the mean absolute error was 0.41 eV (46% of the mean size) in rev-vdW-DF2, 0.50 (55%) in r²SCAN+rVV10, 0.35 (39%) in optB88-vdW and 0.16 (18%) in RPBE. On average rev-vdW-DF2 put the 7 from the gas 0.56 eV (77%) too low, the 5 splittings on the surface 0.29 eV (31%) too low and the 3 recombinations 0.28 eV (22%) too high. In rev-vdW-DF2, 29 differences between them of over 0.2 eV (0.87 on average) were 58% off, and 86% had the right sign. So rev-vdW-DF2 missed our pass mark (0.2 eV and 25%, with differences under 50% off and 85% right in sign). RPBE met it. Trends between faces are barely tested. No measured case had a halogen, a precursor or a large ligand, or was on Mo or a silicide.", "A random 162 steps were searched again on PET-MAD alone, about three times as hard and from another seed. In rev-vdW-DF2 its top was over 0.1 eV lower (about 14% of a typical barrier) in 24, and that much higher in 11. Only 10 of the lower ones were converged saddles that lead to the products, and those were at most 0.5 eV lower.", "As a test of the program alone, VASP made r²SCAN+rVV10 single points on the same structures for 1099 steps of smaller fragments without spin. Its barriers differed from our DFT code's by a mean 0.004 eV (0.6% of their mean size), and by at most 0.03."], "outcome": "The top is a saddle that was converged on DFT's forces, with a negative curvature along its mode. DFT relaxations from its two sides gave the structures before and after it. Those could stop at 0.05 eV/Å, so either may be a shelf and no true minimum.", "top_above_the_reactants_eV": {"rev-vdW-DF2": 0.92, "r²SCAN+rVV10": 0.96, "optB88-vdW": 0.88, "RPBE": 1.04, "range": "0.16 eV, 17% of their mean size (0.08 eV without RPBE)"}, "reaction_energy_eV": {"rev-vdW-DF2": -0.26, "r²SCAN+rVV10": -0.3, "optB88-vdW": -0.31, "RPBE": -0.28, "range": "0.05 eV, 17% of their mean size (0.05 eV without RPBE)", "signs": "agree"}, "rates": {"about": "By transition-state theory, at kT/h over the highest in free energy of the top and the two sides, with no tunnelling, diffusion or count of equivalent paths. Where two fragments meet, a constant is per site, and is to be multiplied by both coverages. The adsorbate's atoms vibrate harmonically on a rigid slab, with imaginary modes and those under 50 cm⁻¹ raised to that, which understates the entropy of what is loosely bound.", "°C": [200, 300, 400], "forward": {"rev-vdW-DF2_zero_point_change_to_the_top_eV": -0.2, "rev-vdW-DF2_prefactor_over_the_top_at_300_°C_per_s": "4.9e+12", "log10_rate_constant_per_s": {"rev-vdW-DF2": [5.0, 6.3, 7.3], "r²SCAN+rVV10": [4.5, 6.0, 7.0], "optB88-vdW": [5.5, 6.8, 7.7], "RPBE": [3.7, 5.3, 6.4], "range": [1.8, 1.5, 1.3], "range_without_RPBE": [1.0, 0.8, 0.7]}}, "backward": {"rev-vdW-DF2_zero_point_change_to_the_top_eV": -0.06, "rev-vdW-DF2_prefactor_over_the_top_at_300_°C_per_s": "3.8e+12", "log10_rate_constant_per_s": {"rev-vdW-DF2": [0.7, 2.8, 4.3], "r²SCAN+rVV10": [-0.3, 2.0, 3.6], "optB88-vdW": [0.6, 2.7, 4.2], "RPBE": [-0.9, 1.5, 3.2], "range": [1.6, 1.3, 1.1], "range_without_RPBE": [1.0, 0.8, 0.7]}}}, "in_rev-vdW-DF2": {"apart": {"CHNH2*": "C to 1 Si and 1 Ti; N to 1 Ti", "CHNH*": "C to 1 Si; N to 1 Ti", "H*": "H to 1 Si"}, "along_the_path": {"before": {"eV_against_the_top_on_the_structures_mesh": -0.61, "parting_N3–H4_Å": 1.03, "bonded": "C to 1 Si and 1 Ti; N to 1 Ti"}, "top": {"eV_against_the_top_on_the_structures_mesh": 0.0, "parting_N3–H4_Å": 1.39, "bonded": "C to 1 Si and 1 Ti; N to 2 Ti; H to 1 Si and 1 Ti"}, "after": {"eV_against_the_top_on_the_structures_mesh": -0.77, "parting_N3–H4_Å": 2.73, "bonded": "C to 1 Si and 1 Ti; N to 2 Ti; H to 1 Si"}}, "at_the_top": {"bonds_to_the_slab_Å": {"C1–Si(s)": [1.86], "C1–Ti(s)": [2.22], "N3–Ti(s)": [2.25, 2.43], "H4–Si(s)": [1.87], "H4–Ti(s)": [2.02]}, "own_bonds_Å": {"C1–H2": 1.09, "C1–N3": 1.42, "N3–H5": 1.03}, "bader_charge_e": -1.28, "bader_charges_e": {"C1": -0.59, "H2": 0.06, "N3": -1.13, "H4": 0.01, "H5": 0.37}, "work_function_eV": {"clean": 4.95, "with_it": 4.62}, "d_band_centre_of_the_bonded_atoms_when_clean_eV": 1.01, "largest_move_of_a_slab_atom_Å": 1.21, "wavenumbers_cm-1": "1257i 221 284 382 417 569 638 733 1007 1061 1152 1230 1292 3041 3247", "structure_Å": "C1 0.00 0.00 0.78; H2 0.54 -0.25 1.70; N3 -0.30 1.37 0.60; H4 -1.68 1.48 0.51; H5 0.06 1.96 1.37; Ti(s) 1.10 0.69 -1.02; Si(s) -0.65 -1.31 -0.36; Ti(s) -1.44 2.81 -0.99; Si(s) -3.24 0.95 -0.38"}}, "notes_on_the_results": {"doubts": ["The top moves an atom of the slab by 1.21 Å, so it doesn't simply lie on the face as that was cut."]}, "run_times": ["a search for a fragment's poses with the learned potential PET-MAD (95 atoms): 235 s on 16 vCPUs (Intel Xeon).", "a search for a step's saddles with the learned potential PET-MAD (95 atoms): 425 s on 16 vCPUs (AMD EPYC).", "rev-vdW-DF2 search for a saddle and its ends in our DFT code, with the learned potential PET-MAD choosing the steps (95 atoms): 497 s on 16 vCPUs (AMD EPYC).", "rev-vdW-DF2 relaxation of a slab in our DFT code (90 atoms): 52 s on 16 vCPUs (Intel Xeon).", "rev-vdW-DF2 single point on a slab in our DFT code, with a search for lower electronic states, 3 runs (90 to 95 atoms): 31 to 1,070 s each on 16 vCPUs (AMD EPYC, Intel Xeon).", "r²SCAN+rVV10 single point on a slab in our DFT code, with a search for lower electronic states, 2 runs (90 to 95 atoms): 119 to 176 s each on 16 vCPUs (AMD EPYC).", "optB88-vdW single point on a slab in our DFT code, with a search for lower electronic states, 2 runs (90 to 95 atoms): 33 to 81 s each on 16 vCPUs (AMD EPYC, Intel Xeon).", "RPBE single point on a slab in our DFT code, with a search for lower electronic states, 2 runs (90 to 95 atoms): 44 to 50 s each on 16 vCPUs (AMD EPYC).", "searches for saddles and their ends with a learned potential, and not DFT (95 atoms): 13 s on one shared H100.", "rev-vdW-DF2 force constants of an adsorbate by finite differences in our DFT code (95 atoms): 368 s on 16 vCPUs (AMD EPYC)."]}